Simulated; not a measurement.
{"formula": "TlYP2S6", "space_group": "P2_1", "property": "refractive index and optical absorption", "method": {"name": "r²SCAN by independent particles, moved to HSE06's gap, without excitons, local fields, phonons or spin–orbit coupling", "program": "dft", "known_error": "In our tests on 54 crystals with direct gaps over 1.2 eV, it missed the refractive index measured below the gap by 3% on average, while Abbe numbers were about a quarter too high, and absorption near the edge was often only half the measured."}, "notes": ["If p, d or f levels of Tl form a band edge, spin–orbit coupling mixes them, which can brighten a weak or forbidden transition, though not one that parity forbids.", "The onsets share the error of HSE06's gap. In our tests on 150 semiconductors to which it gave 1 to 4 eV, HSE06 missed the measured gap by 0.3 eV on average, and was up to about 1 eV too narrow in ionic ones.", "Coordinates of k are in the reciprocal axes of the conventional cell.", "The remaining notes are on the crystal's structure and ground state.", "The gap in r²SCAN is typically 20 to 30% too narrow, by our tests."], "caution": "Some of these results are doubtful; see the notes after them.", "values": {"refractive_index_at_long_wavelengths": 2.43, "electronic_permittivity": 5.89, "refractive_index_at_589_nm": 2.56, "refractive_index_at_589_nm_by_polarisation": {"along b": 2.52, "at 38° from a": 2.56, "at 41° from c": 2.61}, "birefringence_at_long_wavelengths": 0.083, "birefringence_at_589_nm": 0.089, "abbe_number": 14, "onset_of_direct_absorption_at_1_per_μm_eV": 3.29, "onset_above_band_gap_eV": 0.31, "onset_of_direct_absorption_at_10_per_μm_eV": 3.83, "direct_absorption_at_589_nm_per_μm": 0, "efficiency_of_an_ideal_solar_cell_0.5_μm_thick_by_direct_absorption_percent": 2.1}, "structure": {"cell": {"a": 6.5, "b": 7.318, "c": 10.138, "beta": 92.95}, "sites": [["Tl", "2a", 0.1872, 0, 0.4992], ["Y", "2a", 0.2851, 0.774, 0.9984], ["P", "2a", 0.1714, 0.2861, 0.8314], ["P", "2a", 0.3021, 0.5123, 0.7141], ["S", "2a", 0.099, 0.6989, 0.2485], ["S", "2a", 0.098, 0.7149, 0.7369], ["S", "2a", 0.1269, 0.4059, 0.011], ["S", "2a", 0.3374, 0.4261, 0.5319], ["S", "2a", 0.4008, 0.093, 0.8391], ["S", "2a", 0.4435, 0.0801, 0.1663]], "relaxed_in": "r²SCAN", "starting_structure": "a guess, made by putting other elements into another crystal's structure, and relaxing or resizing it with learned potentials"}, "ground_state": {"method": "r²SCAN", "program": "dft", "energy_above_hull_meV_per_atom": 0, "magnetic_order": "none"}, "notes_on_the_results": {"notes": ["Every transition is moved up by 0.52 eV, which makes the least direct gap 3.23 eV, as in HSE06. The band gap in HSE06 is 2.98 eV, and without phonons nothing is absorbed between the two.", "The transition across r²SCAN's least direct gap, at a point near k = (0.44, 0.02, 0.2), is weak: its Kane energy 2|p|²/m is 0.09 eV, as a mean over polarisations. The first transition at that point whose mean Kane energy is 1 eV or more lies 1.19 eV higher.", "The polarisations' onsets lie close together: their spread, from where one reaches 1 per μm to where all do, is 0.07 eV.", "Up to 10 eV, the mean ε₂, smoothed by 0.1 eV, has a peak of 9.6 at 5.3 eV.", "Sunlight (AM1.5G) offers 2.0 mA/cm² above the band gap of 2.98 eV, of which a film 500 nm thick on a mirror, with no reflection at its front, absorbs 0.9 by direct transitions. With only the radiative loss of a perfect absorber with that gap, a film's efficiency would be 2.1%.", "Spin–orbit coupling, which is left out, narrows the least direct gap by 0.12 eV, and may move the onsets by as much."]}, "run_times": {"this_property": ["HSE06 single point with band energies (20 atoms, 24 k-points, bands at 6 k-points): 25 s on 32 vCPUs (AMD EPYC).", "r²SCAN single point with independent-particle optics (20 atoms, 36 k-points, 18-point k-mesh for the optics, 169 bands, k·p interpolation between the k-points): 2.0 min on 4 vCPUs (Intel Xeon).", "r²SCAN single point with independent-particle optics (20 atoms, 36 k-points, 1 k-point for the optics, 50 empty bands): 64 s on 4 vCPUs (Intel Xeon).", "Together these used 26 vCPU-minutes."]}}